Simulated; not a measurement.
{"formula": "V4O7", "space_group": "P-1", "property": "relaxed structure and ground state", "method": {"name": "PBE0", "program": "dft", "in_general": "The crystal is relaxed with density functional theory in a plane-wave PAW code, using PBE0, a hybrid functional with a quarter of exact exchange, with spin. DFT starts from a learned potential's guess (PET-MAD or PET-OMat) where that lies near the starting structure, and from the starting structure too where the guess goes far. A few collinear magnetic orders are tried wherever a moment survives, and the relaxation keeps the starting symmetry unless such an order lowers it. All this is at 0 K, for perfectly ordered crystals, without zero-point energy, spin–orbit coupling, a Hubbard U or long-range dispersion forces. Here r²SCAN relaxes each crystal first and searches its magnetic orders. PBE0 then relaxes it again on a coarser k-mesh, and its energy is corrected to the usual mesh by the change that r²SCAN shows between the two. In HSE06, where we tested it, that leaves an error of about 2 meV per atom in an insulator, and up to 20 in a metal. Where both functionals give a crystal no moments and a gap of over 0.15 eV, and r²SCAN shows that the coarser mesh displaces its structure, that is corrected in the same way."}, "values": {"volume_Å3_per_atom": 10.06, "density_g_per_cm3": 4.74, "band_gap_eV": 2.91, "least_direct_gap_eV": 2.94, "magnetic_order": "antiferromagnetic", "net_spin_moment_μB_per_formula_unit": 0.0, "largest_atomic_spin_moment_μB": 1.48}, "structure": {"cell": {"a": 5.524, "b": 6.833, "c": 6.959, "alpha": 63.46, "beta": 71.36, "gamma": 76.33}, "sites": [["V", "2i", 0.1875, 0.099, 0.2572], ["V", "2i", 0.1876, 0.104, 0.7538], ["V", "2i", 0.2703, 0.6343, 0.5924], ["V", "2i", 0.2833, 0.628, 0.0861], ["O", "2i", 0.029, 0.1689, 0.015], ["O", "2i", 0.0899, 0.4076, 0.2492], ["O", "2i", 0.1638, 0.7733, 0.3017], ["O", "2i", 0.1999, 0.9458, 0.5731], ["O", "2i", 0.3577, 0.3264, 0.5944], ["O", "2i", 0.4029, 0.5248, 0.8489], ["O", "2i", 0.4508, 0.8887, 0.8725]], "relaxed_in": "PBE0", "starting_structure": "a measured one from the Crystallography Open Database", "before_relaxation": {"space_group": "P-1", "cell": {"a": 5.514, "b": 6.797, "c": 7.004, "alpha": 63.97, "beta": 70.7, "gamma": 75.46}, "sites": [["V", "2i", 0.1816, 0.0997, 0.2593], ["V", "2i", 0.1856, 0.104, 0.7573], ["V", "2i", 0.2655, 0.6385, 0.5852], ["V", "2i", 0.296, 0.6242, 0.0789], ["O", "2i", 0.0247, 0.1714, 0.0194], ["O", "2i", 0.092, 0.4056, 0.254], ["O", "2i", 0.1695, 0.7746, 0.2974], ["O", "2i", 0.2045, 0.95, 0.5675], ["O", "2i", 0.3571, 0.328, 0.5918], ["O", "2i", 0.3945, 0.5276, 0.8405], ["O", "2i", 0.4582, 0.8896, 0.8714]]}}, "measured": ["Measured at an unlisted temperature: a = 5.514 Å, b = 6.797 Å, c = 7.004 Å, α = 63.97°, β = 70.70° and γ = 75.46° (Marezio et al., Journal of Solid State Chemistry 6, 419, 1973; COD 1528718). The relaxed volume is 0.2% larger. In the measured cell, the relaxed fractional coordinates put every atom within 0.08 Å of its measured place."], "notes_on_the_results": {"notes": ["Relaxed V₄O₇: space group P-1, 22 atoms in the primitive cell, 10.06 Å³ per atom, 4.74 g/cm³", "Neighbours: V1 and V3 have 6 O at 1.91 to 2.14 Å [VO₆ octahedron, uneven bonds, angles 77 to 106°]. V2 and V4 have 6 O at 1.71 to 2.15 Å [VO₆ octahedron, uneven bonds, angles 75 to 109°]. O1 and O3 have 4 V at 1.95 to 2.15 Å. O2, O6 and O7 have 3 V at 1.78 to 2.03 Å. O4 has 4 V at 1.97 to 2.11 Å. O5 has 3 V (1 at 1.71, 1 at 2.04 and 1 at 2.06 Å). The shortest V–V distance is 2.79 Å.", "Formation energy: −2.720 eV per atom, from bcc V (space group Im-3m) and O₂ molecules.", "Magnetism: antiferromagnetic, with no net moment. Spins are parallel out to 2.79 Å, and opposed in all of the V4–V4 pairs at 2.88 Å and in all of the V1–V3 pairs at 2.94 Å. The moments within atomic spheres, whose radii are about 0.4 of each atom's shortest bond and so grow with it, are V1 ±1.48, V2 ±0.77, V3 ±1.46, V4 ±0.77, O2 ±0.04, O5 ±0.06 μB. r²SCAN's lowest order has no gap, so the orders were also searched in r²SCAN with a U, and its best with opposed spins was then relaxed in PBE0, as were parallel spins. In PBE0 it lies 2.9 meV per V below them. In r²SCAN itself, the best order with opposed spins lies 28 meV per V above parallel spins.", "r²SCAN had relaxed the crystal to 10.01 Å³ per atom.", "The first relaxation, in r²SCAN, ended with no gap, so PBE0 was also started from the starting structure. That start ended 22 meV per atom lower. The second one's result is given.", "Band gap (PBE0): 2.91 eV, indirect. The least direct gap is 2.94 eV. That is in the zone of the magnetic cell, which is twice as large as the crystal's primitive cell and folds its bands. On this structure r²SCAN's gap is 0.28 eV, and its least direct gap is 0.31 eV."]}, "run_times": {"this_calculation": ["The learned potential PET-OMat, first guess at the structure, which DFT may not use (22 atoms): 8 s on 4 vCPUs (Intel Xeon).", "r²SCAN single point, 113 runs: from 5 s (22 atoms, 96 k-points, light settings) to 7.7 min (44 atoms, 216 k-points, spin-polarised) on 16 vCPUs, summing to 1.7 h.", "r²SCAN single point (22 atoms, 24 k-points, spin-polarised): 27 s on 4 vCPUs (AMD EPYC).", "r²SCAN relaxation, 7 runs (spin-polarised): from 7.0 min (22 atoms, 175 k-points, 10 steps) to 29 min (44 atoms, 105 k-points, 13 steps) on 16 vCPUs, summing to 1.8 h.", "r²SCAN+U single point, 122 runs: from 6 s (22 atoms, 36 k-points, spin-polarised, light settings) to 7.7 min (44 atoms, 32 k-points, spin-polarised, light settings) on 16 vCPUs, summing to 2.0 h.", "r²SCAN+U single point (22 atoms, 36 k-points, light settings): 49 s on 4 vCPUs (Intel Xeon).", "r²SCAN+U search for the lowest filling of the orbitals, 4 runs (spin-polarised, light settings): from 15 s to 4.2 min (both of those: 22 atoms, 12 k-points) on 4 vCPUs, summing to 7.4 min.", "PBE0 single point, 5 runs (spin-polarised): from 3.3 min (22 atoms, 24 k-points) to 32 min (44 atoms, 18 k-points) on 16 vCPUs, summing to 75 min.", "PBE0 single point, 6 runs (44 atoms, spin-polarised): from 8.0 min (12 k-points) to 30 min (16 k-points) on 32 vCPUs, summing to 1.7 h.", "PBEsol+U single point, 13 runs (spin-polarised): from 11 s (22 atoms, 12 k-points) to 77 s (44 atoms, 6 k-points) on 4 vCPUs, summing to 6.6 min.", "PBEsol+U search for the lowest filling of the orbitals, 5 runs (spin-polarised, light settings): from 57 s (22 atoms, 12 k-points) to 16 min (44 atoms, 6 k-points) on 4 vCPUs (AMD EPYC), summing to 27 min.", "PBE0 relaxation, 3 runs (44 atoms, spin-polarised): from 32 min (12 k-points, 9 steps) to 90 min (16 k-points, 9 steps) on 32 vCPUs, summing to 3.2 h.", "PBE0 relaxation, 2 runs (22 atoms, spin-polarised): 34 min (24 k-points, 9 steps) and 54 min (32 k-points, 10 steps) on 16 vCPUs.", "r²SCAN single point with band energies, 2 runs (44 atoms, 216 k-points, spin-polarised): 8.3 min (bands at 67 k-points) and 8.6 min (bands at 174 k-points) on 16 vCPUs.", "PBE0 single point with band energies (44 atoms, 18 k-points, bands at 7 k-points, spin-polarised): 15 min on 32 vCPUs (AMD EPYC).", "Together these used 305 vCPU-hours."]}}